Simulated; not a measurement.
{"formula": "Ag2CuP2O7", "space_group": "C2/c", "property": "altermagnetism and spin splitting", "method": {"name": "r²SCAN+U (U = 3 eV on Cu)", "program": "dft", "known_error": "Its classing of a given order agreed with a second analysis for all 137 antiferromagnets in our tests, and r²SCAN overstated the largest splitting by 40% in the one metal that we set against photoemission (Yang et al., arXiv:2405.12575)."}, "notes": ["These values belong to the calculated collinear order, which may well not be the real one, and another order would have others.", "In the calculated order, spins are opposed in all of the Cu–Cu pairs at 4.26 Å and in none at 5.43 Å. The real crystal's pattern can be another.", "A mean splitting is over a k-mesh with points where symmetry allows no splitting, which in our tests made it typically 5% too low, and can hide most of a small one.", "The remaining notes are on the crystal's structure and ground state.", "In our tests on ten oxides and oxychlorides of divalent Cu, the gap in r²SCAN with a U missed measured ones by 0.4 eV on average, and was from 1.0 too narrow to 0.4 too wide.", "r²SCAN+U can choose the wrong magnetic order, or give one to a crystal that really has none.", "Where Cu is beyond divalent, the gap and the moments can be false: r²SCAN with a U gave both to LaCuO₃, whose films are paramagnetic metals (Wang et al., arXiv:2504.07369, 2025)."], "caution": "Some of these results are doubtful; see the notes after them.", "structure": {"cell": {"a": 16.059, "b": 5.428, "c": 8.526, "beta": 119.72}, "sites": [["Ag", "8f", 0.2356, 0.1609, 0.2857], ["Cu", "4a", 0, 0, 0], ["P", "8f", 0.1009, 0.3427, 0.8458], ["O", "4e", 0, 0.5091, 0.25], ["O", "8f", 0.1007, 0.1883, -0.0037], ["O", "8f", 0.1016, 0.1826, 0.6982], ["O", "8f", 0.1802, 0.4703, 0.4191]], "relaxed_in": "r²SCAN+U (U = 3 eV on Cu)", "starting_structure": "a calculated one from the Materials Project"}, "values": {"is_altermagnet": true, "largest_spin_moment_within_a_sphere_μB": 0.72, "wave_type": "d", "mean_splitting_in_the_top_1_eV_of_filled_states_eV": 0.021, "mean_splitting_in_the_bottom_1_eV_of_empty_states_eV": 0.015, "largest_splitting_in_those_filled_states_eV": 0.185, "is_clearly_below_other_sorts_of_order": false, "best_other_order_less_best_altermagnet_meV_per_magnetic_atom": -0.1}, "ground_state": {"method": "r²SCAN+U", "program": "dft", "energy_above_hull_meV_per_atom": 0, "magnetic_order": "antiferromagnetic"}, "notes_on_the_results": {"notes": ["It is an altermagnet, of d-wave type. No translation or inversion takes one spin's atoms to the other's, but a twofold rotation does. So the two spins' bands are split, with a sign that changes across two surfaces through Γ. Of the orders that were searched, the best that isn't an altermagnet lies within 0.5 meV per Cu of it, which is too close to rank. That compares the best order of each sort on the structure and k-points of the search's rougher runs, and so leaves out what each gains by relaxing. An order that alternates from cell to cell is no altermagnet. For each of the 5 distinct ways to double the cell, the one that is most like this order was also run, with no atom moved from this order's own relaxed structure. The lowest of those, which alternates across the (100) planes, lies within 0.5 meV per Cu of it, which is too close to rank. The energy that is given for the best other order counts the lowest of the doubled cells too.", "The splittings leave out spin–orbit coupling, and are between each band and the same band of the other spin at its k-point. The largest splitting found in the top 1 eV of the filled states is 0.19 eV, between −0.29 and −0.10 eV from the valence top, at the zone-boundary point k = (0.5, 0.5, −0.5). Bands are paired in order of energy, which understates a splitting where they cross. Here k is in the reciprocal axes of the conventional cell."]}, "run_times": {"this_property": ["r²SCAN+U single point, 6 runs (spin-polarised): from 22 s (24 atoms, 80 k-points) to 61 s (48 atoms, 40 k-points) on 16 vCPUs (AMD EPYC), summing to 4.4 min."]}}